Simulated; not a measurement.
{"series": "Wet etching of SiH(GeH₃)(SiH₃)–GeH₃, with 3 further water molecules", "what_changes": "the etchant", "about": "These values are gathered from the members' own records, and the series may have further members that aren't given here. A pair of members is compared in the methods that have both. The methods disagree on it if two put it in opposite orders, each by more than any stated margin, and it's otherwise too close to tell if one is within that margin. Signs are counted likewise. A percentage is null where the mean size is within the margin. Agreement between methods doesn't show that they're right.", "quantities": [{"quantity": "the free-energy barrier at 25 °C, in kJ/mol, as the largest rise from the separate reactants, their complex or an intermediate", "methods_and_checks": ["Each cluster is a free molecule, whose name gives the bond that breaks after a dash, or as atoms 1 and 2 of its SMILES, and one step's rate isn't a film's etch rate. The functionals' values are def2-TZVPD single points by PySCF 2.15.1, in SMD water unless another continuum is named, on B3LYP-D4's structures, which a learned potential proposed, and with B3LYP-D4's vibrations. Any CCSD(T) is Psi4 1.11's DLPNO, with MP2's correction to the basis limit and ωB97M-V's solvation. The separate reactants are the cluster alone, and the etchant with its waters, each at 1 mol/L but for water, which is pure. Every method's barrier is along the path whose top is the lowest found by ωB97M-V, though it may start from a minimum beside that path, and every method's highest free energy is on that same path, which needn't be the lowest by the other methods. These calculations missed their check against measurements. ωB97M-V's barriers are 13 kJ/mol (17%) off on average for molecules in water, and order 49 of 53 clearly different pairs rightly, but its differences are about as far off as the measured ones are large. Against films' etch rates it's 27 kJ/mol (30%) off for Si, Ge and their compounds, and 44 (54%) too low for metals' oxides. It orders only 24 of 35 clear pairs of films rightly, and wrongly makes nitride faster than silica in dilute HF, and Ge slower than Si in H₂O₂.", {"for": ["OH⁻"], "about": "Water's own path also runs in such a bath, so a barrier above water's doesn't mean that this etchant slows the step."}, {"for": ["H₂O₂, as an oxidant", "HO₂⁻, as an oxidant", "peracetic acid, as an oxidant"], "about": "In our oxidations by peroxides, ωB97M-V is on average 14 kJ/mol (about 12% of the barrier) above CCSD(T) at 100 highest saddles whose O–O is over 1.7 Å, by up to 49, but on average level with it at 292 shorter ones. So a barrier with a long O–O is probably too high, and its choice between two mechanisms with unlike O–O lengths is unreliable."}, {"for": ["H₂O₂, as an oxidant", "HO₂⁻, as an oxidant", "peracetic acid, as an oxidant"], "about": "The products' complex is the lowest oxidised form that was found, which may lie further steps beyond the last saddle."}], "members": [{"member": "water", "note": "Associative. Its record lists a doubt.", "ωB97M-V": 121.3, "PBE0-D3(BJ)": 124.1, "r²SCAN-D4": 118.1, "LC-ωPBE-D3(BJ)": 137.0, "ωB97M-V in C-PCM": 136.0}, {"member": "OH⁻", "note": "Associative.", "ωB97M-V": 51.9, "PBE0-D3(BJ)": 56.6, "r²SCAN-D4": 52.2, "LC-ωPBE-D3(BJ)": 60.5, "ωB97M-V in C-PCM": 43.3}, {"member": "HF", "note": "Associative.", "ωB97M-V": 104.0, "PBE0-D3(BJ)": 113.1, "r²SCAN-D4": 107.7, "LC-ωPBE-D3(BJ)": 121.7, "ωB97M-V in C-PCM": 119.5}, {"member": "F⁻", "note": "Associative.", "ωB97M-V": 95.0, "PBE0-D3(BJ)": 104.7, "r²SCAN-D4": 90.9, "LC-ωPBE-D3(BJ)": 114.9, "ωB97M-V in C-PCM": 85.6}, {"member": "HF₂⁻", "note": "Associative.", "ωB97M-V": 104.8, "PBE0-D3(BJ)": 113.9, "r²SCAN-D4": 100.1, "LC-ωPBE-D3(BJ)": 124.1, "ωB97M-V in C-PCM": 107.7}, {"member": "H₂O₂, as an oxidant", "note": "Oxidation in several steps.", "ωB97M-V": 139.8, "PBE0-D3(BJ)": 123.6, "r²SCAN-D4": 97.2, "LC-ωPBE-D3(BJ)": 158.2, "ωB97M-V in C-PCM": 148.5}, {"member": "HO₂⁻, as an oxidant", "note": "Oxidation in several steps.", "ωB97M-V": 66.0, "PBE0-D3(BJ)": 60.2, "r²SCAN-D4": 48.6, "LC-ωPBE-D3(BJ)": 93.0, "ωB97M-V in C-PCM": 57.6}, {"member": "peracetic acid, as an oxidant", "note": "Oxidation in one step.", "ωB97M-V": 121.9, "PBE0-D3(BJ)": 108.4, "r²SCAN-D4": 79.3, "LC-ωPBE-D3(BJ)": 143.9, "ωB97M-V in C-PCM": 134.9}], "agreement": {"margin": 4.0, "all methods": {"on_each_member's_sign": {"agree": 8, "disagree": 0}, "on_each_pair's_order": {"agree": 19, "disagree": 6, "too_close_to_tell": 3}}, "PBE0-D3(BJ) against ωB97M-V": {"on_each_member's_sign": {"agree": 8, "disagree": 0}, "on_each_pair's_order": {"agree": 21, "disagree": 2, "too_close_to_tell": 5}, "mean_difference": -0.0125, "mean_absolute_difference_as_percent_of_the_mean_size": 8.8, "mean_absolute_difference_in_changes_between_members_as_percent_of_their_mean_size": 35.0}, "r²SCAN-D4 against ωB97M-V": {"on_each_member's_sign": {"agree": 8, "disagree": 0}, "on_each_pair's_order": {"agree": 19, "disagree": 5, "too_close_to_tell": 4}, "mean_difference": -13.8, "mean_absolute_difference_as_percent_of_the_mean_size": 14.7, "mean_absolute_difference_in_changes_between_members_as_percent_of_their_mean_size": 59.7}, "LC-ωPBE-D3(BJ) against ωB97M-V": {"on_each_member's_sign": {"agree": 8, "disagree": 0}, "on_each_pair's_order": {"agree": 26, "disagree": 0, "too_close_to_tell": 2}, "mean_difference": 18.6, "mean_absolute_difference_as_percent_of_the_mean_size": 18.5, "mean_absolute_difference_in_changes_between_members_as_percent_of_their_mean_size": 17.2}, "ωB97M-V in C-PCM against ωB97M-V": {"on_each_member's_sign": {"agree": 8, "disagree": 0}, "on_each_pair's_order": {"agree": 26, "disagree": 0, "too_close_to_tell": 2}, "mean_difference": 3.55, "mean_absolute_difference_as_percent_of_the_mean_size": 10.1, "mean_absolute_difference_in_changes_between_members_as_percent_of_their_mean_size": 37.0}}}, {"quantity": "the path's highest free energy above the separate reactants at 25 °C, in kJ/mol", "methods_and_checks": ["Each cluster is a free molecule, whose name gives the bond that breaks after a dash, or as atoms 1 and 2 of its SMILES, and one step's rate isn't a film's etch rate. The functionals' values are def2-TZVPD single points by PySCF 2.15.1, in SMD water unless another continuum is named, on B3LYP-D4's structures, which a learned potential proposed, and with B3LYP-D4's vibrations. Any CCSD(T) is Psi4 1.11's DLPNO, with MP2's correction to the basis limit and ωB97M-V's solvation. The separate reactants are the cluster alone, and the etchant with its waters, each at 1 mol/L but for water, which is pure. Every method's barrier is along the path whose top is the lowest found by ωB97M-V, though it may start from a minimum beside that path, and every method's highest free energy is on that same path, which needn't be the lowest by the other methods. These calculations missed their check against measurements. ωB97M-V's barriers are 13 kJ/mol (17%) off on average for molecules in water, and order 49 of 53 clearly different pairs rightly, but its differences are about as far off as the measured ones are large. Against films' etch rates it's 27 kJ/mol (30%) off for Si, Ge and their compounds, and 44 (54%) too low for metals' oxides. It orders only 24 of 35 clear pairs of films rightly, and wrongly makes nitride faster than silica in dilute HF, and Ge slower than Si in H₂O₂.", {"for": ["OH⁻"], "about": "Water's own path also runs in such a bath, so a barrier above water's doesn't mean that this etchant slows the step."}, {"for": ["H₂O₂, as an oxidant", "HO₂⁻, as an oxidant", "peracetic acid, as an oxidant"], "about": "In our oxidations by peroxides, ωB97M-V is on average 14 kJ/mol (about 12% of the barrier) above CCSD(T) at 100 highest saddles whose O–O is over 1.7 Å, by up to 49, but on average level with it at 292 shorter ones. So a barrier with a long O–O is probably too high, and its choice between two mechanisms with unlike O–O lengths is unreliable."}, {"for": ["H₂O₂, as an oxidant", "HO₂⁻, as an oxidant", "peracetic acid, as an oxidant"], "about": "The products' complex is the lowest oxidised form that was found, which may lie further steps beyond the last saddle."}], "members": [{"member": "water", "ωB97M-V": 121.3, "PBE0-D3(BJ)": 124.1, "r²SCAN-D4": 118.1, "LC-ωPBE-D3(BJ)": 137.0, "ωB97M-V in C-PCM": 136.0}, {"member": "OH⁻", "ωB97M-V": 51.9, "PBE0-D3(BJ)": 56.6, "r²SCAN-D4": 52.2, "LC-ωPBE-D3(BJ)": 60.5, "ωB97M-V in C-PCM": 43.3}, {"member": "HF", "ωB97M-V": 104.0, "PBE0-D3(BJ)": 113.1, "r²SCAN-D4": 107.7, "LC-ωPBE-D3(BJ)": 121.7, "ωB97M-V in C-PCM": 119.5}, {"member": "F⁻", "ωB97M-V": 95.0, "PBE0-D3(BJ)": 104.7, "r²SCAN-D4": 90.9, "LC-ωPBE-D3(BJ)": 114.9, "ωB97M-V in C-PCM": 85.6}, {"member": "HF₂⁻", "ωB97M-V": 104.8, "PBE0-D3(BJ)": 113.9, "r²SCAN-D4": 100.1, "LC-ωPBE-D3(BJ)": 124.1, "ωB97M-V in C-PCM": 107.7}, {"member": "H₂O₂, as an oxidant", "ωB97M-V": 139.8, "PBE0-D3(BJ)": 123.6, "r²SCAN-D4": 97.2, "LC-ωPBE-D3(BJ)": 158.2, "ωB97M-V in C-PCM": 148.5}, {"member": "HO₂⁻, as an oxidant", "ωB97M-V": 66.0, "PBE0-D3(BJ)": 60.2, "r²SCAN-D4": 48.6, "LC-ωPBE-D3(BJ)": 93.0, "ωB97M-V in C-PCM": 57.6}, {"member": "peracetic acid, as an oxidant", "ωB97M-V": 121.9, "PBE0-D3(BJ)": 108.4, "r²SCAN-D4": 79.3, "LC-ωPBE-D3(BJ)": 143.9, "ωB97M-V in C-PCM": 134.9}], "agreement": {"margin": 4.0, "all methods": {"on_each_member's_sign": {"agree": 8, "disagree": 0}, "on_each_pair's_order": {"agree": 19, "disagree": 6, "too_close_to_tell": 3}}, "PBE0-D3(BJ) against ωB97M-V": {"on_each_member's_sign": {"agree": 8, "disagree": 0}, "on_each_pair's_order": {"agree": 21, "disagree": 2, "too_close_to_tell": 5}, "mean_difference": -0.0125, "mean_absolute_difference_as_percent_of_the_mean_size": 8.8, "mean_absolute_difference_in_changes_between_members_as_percent_of_their_mean_size": 35.0}, "r²SCAN-D4 against ωB97M-V": {"on_each_member's_sign": {"agree": 8, "disagree": 0}, "on_each_pair's_order": {"agree": 19, "disagree": 5, "too_close_to_tell": 4}, "mean_difference": -13.8, "mean_absolute_difference_as_percent_of_the_mean_size": 14.7, "mean_absolute_difference_in_changes_between_members_as_percent_of_their_mean_size": 59.7}, "LC-ωPBE-D3(BJ) against ωB97M-V": {"on_each_member's_sign": {"agree": 8, "disagree": 0}, "on_each_pair's_order": {"agree": 26, "disagree": 0, "too_close_to_tell": 2}, "mean_difference": 18.6, "mean_absolute_difference_as_percent_of_the_mean_size": 18.5, "mean_absolute_difference_in_changes_between_members_as_percent_of_their_mean_size": 17.2}, "ωB97M-V in C-PCM against ωB97M-V": {"on_each_member's_sign": {"agree": 8, "disagree": 0}, "on_each_pair's_order": {"agree": 26, "disagree": 0, "too_close_to_tell": 2}, "mean_difference": 3.55, "mean_absolute_difference_as_percent_of_the_mean_size": 10.1, "mean_absolute_difference_in_changes_between_members_as_percent_of_their_mean_size": 37.0}}}, {"quantity": "the free energy of the whole reaction with the neutral reagent, between separate molecules with no explicit water at 25 °C, in kJ/mol", "methods_and_checks": ["Each cluster is a free molecule, whose name gives the bond that breaks after a dash, or as atoms 1 and 2 of its SMILES, and one step's rate isn't a film's etch rate. The functionals' values are def2-TZVPD single points by PySCF 2.15.1, in SMD water unless another continuum is named, on B3LYP-D4's structures, which a learned potential proposed, and with B3LYP-D4's vibrations. Any CCSD(T) is Psi4 1.11's DLPNO, with MP2's correction to the basis limit and ωB97M-V's solvation. The separate reactants are the cluster alone, and the etchant with its waters, each at 1 mol/L but for water, which is pure.", "Against eight measured equilibria, ωB97M-V's net reactions are 28 kJ/mol (109%) too favourable for the four in which HF replaces a borate's OH, and 6 (47%) off on average for the rest.", {"for": ["HF"], "about": "Against the NBS tables (Wagman et al., J. Phys. Chem. Ref. Data 11, Suppl. 2, 1982), ωB97M-V in SMD hydrates a lone HF 14 kJ/mol (43%) too weakly, and a water 4 kJ/mol (16%) too strongly, which by itself makes the side with HF too high."}], "members": [{"member": "water", "ωB97M-V": -47.2, "PBE0-D3(BJ)": -30.6, "r²SCAN-D4": -43.2, "LC-ωPBE-D3(BJ)": -37.7, "CCSD(T)": -41.5, "ωB97M-V in C-PCM": -51.4}, {"member": "HF", "ωB97M-V": -79.8, "PBE0-D3(BJ)": -60.2, "r²SCAN-D4": -75.8, "LC-ωPBE-D3(BJ)": -68.8, "CCSD(T)": -73.3, "ωB97M-V in C-PCM": -80.3}, {"member": "H₂O₂, as an oxidant", "ωB97M-V": -406.2, "PBE0-D3(BJ)": -385.0, "r²SCAN-D4": -395.7, "LC-ωPBE-D3(BJ)": -400.0, "CCSD(T)": -412.1, "ωB97M-V in C-PCM": -403.2}, {"member": "peracetic acid, as an oxidant", "ωB97M-V": -409.5, "PBE0-D3(BJ)": -386.0, "r²SCAN-D4": -389.6, "LC-ωPBE-D3(BJ)": -404.3, "CCSD(T)": -412.8, "ωB97M-V in C-PCM": -404.6}], "agreement": {"margin": 4.0, "all methods": {"on_each_member's_sign": {"agree": 4, "disagree": 0}, "on_each_pair's_order": {"agree": 5, "disagree": 1}}, "PBE0-D3(BJ) against ωB97M-V": {"on_each_member's_sign": {"agree": 4, "disagree": 0}, "on_each_pair's_order": {"agree": 5, "disagree": 0, "too_close_to_tell": 1}, "mean_difference": 20.2, "mean_absolute_difference_as_percent_of_the_mean_size": 8.6, "mean_absolute_difference_in_changes_between_members_as_percent_of_their_mean_size": 1.6}, "r²SCAN-D4 against ωB97M-V": {"on_each_member's_sign": {"agree": 4, "disagree": 0}, "on_each_pair's_order": {"agree": 5, "disagree": 0, "too_close_to_tell": 1}, "mean_difference": 9.6, "mean_absolute_difference_as_percent_of_the_mean_size": 4.1, "mean_absolute_difference_in_changes_between_members_as_percent_of_their_mean_size": 3.8}, "LC-ωPBE-D3(BJ) against ωB97M-V": {"on_each_member's_sign": {"agree": 4, "disagree": 0}, "on_each_pair's_order": {"agree": 5, "disagree": 0, "too_close_to_tell": 1}, "mean_difference": 7.97, "mean_absolute_difference_as_percent_of_the_mean_size": 3.4, "mean_absolute_difference_in_changes_between_members_as_percent_of_their_mean_size": 1.5}, "CCSD(T) against ωB97M-V": {"on_each_member's_sign": {"agree": 4, "disagree": 0}, "on_each_pair's_order": {"agree": 5, "disagree": 0, "too_close_to_tell": 1}, "mean_difference": 0.75, "mean_absolute_difference_as_percent_of_the_mean_size": 2.3, "mean_absolute_difference_in_changes_between_members_as_percent_of_their_mean_size": 3.3}, "ωB97M-V in C-PCM against ωB97M-V": {"on_each_member's_sign": {"agree": 4, "disagree": 0}, "on_each_pair's_order": {"agree": 5, "disagree": 0, "too_close_to_tell": 1}, "mean_difference": 0.8, "mean_absolute_difference_as_percent_of_the_mean_size": 1.3, "mean_absolute_difference_in_changes_between_members_as_percent_of_their_mean_size": 2.2}}}]}